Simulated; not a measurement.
{"material": "amorphous Ba₀.₉Lu₀.₁O₁.₀₅ on 4H-SiC", "family": "amorphous insulators on GaN and silicon carbide", "design": {"channel": "4H-SiC", "host": "Ba", "guest": "Lu", "share": 0.1, "nitrogen": 0}, "what": "one periodic stack of amorphous Ba₀.₉Lu₀.₁O₁.₀₅ and 4H-SiC(0001), with two interfaces", "formula": "Ba37Lu4C120H24O55Si120", "method": "Quenched from the melt with the learned potential PET-MAD, and partly relaxed in r²SCAN with the channel's inner planes held. The barriers use this stack's line-up, HSE06 edges for the channel, and dielectric-dependent PBE0 edges for the vibrating glass. The channel is two mirrored halves, whose backs are capped with hydrogen and face each other across a gap.", "check_against_measurements": {"summary": "Barriers for holes were compared with 18 photoemission values from three groups, mostly of simple oxides on GaN. A change of insulator within one group's values was 0.63 eV off, against 1.03 eV for predicting no change, but among the metal oxides alone it was hardly better than predicting no change. Barriers for electrons failed the same check (1.6 eV off, no better than no change), and oxynitrides, the interface's own dipole and the other properties are unchecked.", "properties": {"barrier for holes": {"bar": "missed, with an error in a change of 0.63 eV, where 0.5 was allowed and predicting no change gives 1.03", "least_change_taken_as_resolved": "0.65 eV"}}, "failed": {"barrier for electrons": "an error in a change of 1.63 eV, against a bar of 0.50 and 1.60 for predicting no change"}}, "known_limit": "Against 12 measured cases on GaN and SiC, ten of this method's conduction edges were within about 0.8 eV, as often high as low. MgO's was about 3 eV too low, and that of an oxide of Al and Ti 1.5 eV too high. So a change in the barrier for electrons between insulators was no better than predicting none.", "caveats": ["By our own rule, a cell is partly crystallised if its cations' strongest Bragg peak is over half a perfect crystal's. Glassy ones have 0.15 to 0.4 of it, and some lie between.", "The hybrid's gaps of these glasses can miss those of real films by about 2 eV either way. Silica's is 9.9 eV against a measured 8.9 (Afanas'ev and Stesmans, 2000), and MgO's barriers on GaN are 2.3 eV for holes and 0.1 for electrons, against a measured 1.2 and 2.8 (Supardan and colleagues, 2019)."], "quench_ps": 13.8, "partly_crystallised": false, "strongest_bragg_peak_of_the_cations": 0.258, "barriers_ev": {"electrons": -0.605, "holes": 1.156}, "r2scan_gap_at_one_k_point_ev": 0.102, "largest_force_left_ev_angstrom": 0.358, "structure_from_learned_potential": {"lattice_angstrom": [[9.228, 5.328, 0.0], [-9.228, 5.328, 0.0], [0.0, 0.0, 52.895]], "sites_fractional": [["Si", 0.9995, 0.5051, 0.5174], ["Si", 0.1674, 0.836, 0.5188], ["Si", 0.0056, 0.0064, 0.5204], ["Si", 0.162, 0.3365, 0.519], ["Si", 0.3254, 0.6658, 0.519], ["Si", 0.3377, 0.1721, 0.5198], ["Si", 0.4952, 0.5059, 0.5198], ["Si", 0.6694, 0.8362, 0.5197], ["Si", 0.503, 0.9969, 0.5203], ["Si", 0.6699, 0.3348, 0.5189], ["Si", 0.8329, 0.6689, 0.52], ["Si", 0.8329, 0.1674, 0.5095], ["C", 0.1642, 0.6695, 0.5055], ["C", 0.3373, 0.0031, 0.5076], ["C", 0.1689, 0.1709, 0.5072], ["C", 0.3286, 0.5006, 0.5065], ["C", 0.5003, 0.8318, 0.5071], ["C", 0.5029, 0.3388, 0.5075], ["C", 0.6672, 0.6692, 0.5074], ["C", 0.8364, 0.0014, 0.5065], ["C", 0.6643, 0.1656, 0.5059], ["C", 0.8322, 0.503, 0.5064], ["C", 0.9993, 0.8368, 0.5074], ["C", 0.9981, 0.3368, 0.5052], ["Si", 0.1664, 0.6677, 0.4705], ["Si", 0.334, 0.0002, 0.4714], ["Si", 0.1678, 0.1673, 0.4713], ["Si", 0.3329, 0.5, 0.471], ["Si", 0.4994, 0.8324, 0.4713], ["Si", 0.5003, 0.3348, 0.4714], ["Si", 0.6663, 0.6666, 0.4713], ["Si", 0.8339, 0.9988, 0.4701], ["Si", 0.6648, 0.1662, 0.4698], ["Si", 0.8328, 0.5015, 0.4708], ["Si", 0.9999, 0.8339, 0.4713], ["Si", 0.0009, 0.335, 0.4695], ["C", 0.1667, 0.5, 0.4587], ["C", 0.3333, 0.8333, 0.4587], ["C", 0.1667, 1.0, 0.4587], ["C", 0.3333, 0.3333, 0.4587], ["C", 0.5, 0.6667, 0.4587], ["C", 0.5, 0.1667, 0.4587], ["C", 0.6667, 0.5, 0.4587], ["C", 0.8333, 0.8333, 0.4587], ["C", 0.6667, 1.0, 0.4587], ["C", 0.8333, 0.3333, 0.4587], ["C", 0.0, 0.6667, 0.4587], ["C", 0.0, 0.1667, 0.4587], ["Si", 0.1667, 0.5, 0.4229], ["Si", 0.3333, 0.8333, 0.4229], ["Si", 0.1667, 1.0, 0.4229], ["Si", 0.3333, 0.3333, 0.4229], ["Si", 0.5, 0.6667, 0.4229], ["Si", 0.5, 0.1667, 0.4229], ["Si", 0.6667, 0.5, 0.4229], ["Si", 0.8333, 0.8333, 0.4229], ["Si", 0.6667, 1.0, 0.4229], ["Si", 0.8333, 0.3333, 0.4229], ["Si", 0.0, 0.6667, 0.4229], ["Si", 0.0, 0.1667, 0.4229], ["C", 0.1667, 0.6667, 0.411], ["C", 0.3333, 0.0, 0.411], ["C", 0.1667, 0.1667, 0.411], ["C", 0.3333, 0.5, 0.411], ["C", 0.5, 0.8333, 0.411], ["C", 0.5, 0.3333, 0.411], ["C", 0.6667, 0.6667, 0.411], ["C", 0.8333, 0.0, 0.411], ["C", 0.6667, 0.1667, 0.411], ["C", 0.8333, 0.5, 0.411], ["C", 0.0, 0.8333, 0.411], ["C", 0.0, 0.3333, 0.411], ["Si", 0.1667, 0.6667, 0.3753], ["Si", 0.3333, 0.0, 0.3753], ["Si", 0.1667, 0.1667, 0.3753], ["Si", 0.3333, 0.5, 0.3753], ["Si", 0.5, 0.8333, 0.3753], ["Si", 0.5, 0.3333, 0.3753], ["Si", 0.6667, 0.6667, 0.3753], ["Si", 0.8333, 0.0, 0.3753], ["Si", 0.6667, 0.1667, 0.3753], ["Si", 0.8333, 0.5, 0.3753], ["Si", 0.0, 0.8333, 0.3753], ["Si", 0.0, 0.3333, 0.3753], ["C", 1.0, 0.5, 0.3635], ["C", 0.1667, 0.8333, 0.3635], ["C", 0.0, 0.0, 0.3635], ["C", 0.1667, 0.3333, 0.3635], ["C", 0.3333, 0.6667, 0.3635], ["C", 0.3333, 0.1667, 0.3635], ["C", 0.5, 0.5, 0.3635], ["C", 0.6667, 0.8333, 0.3635], ["C", 0.5, 1.0, 0.3635], ["C", 0.6667, 0.3333, 0.3635], ["C", 0.8333, 0.6667, 0.3635], ["C", 0.8333, 0.1667, 0.3635], ["Si", 1.0, 0.5, 0.3277], ["Si", 0.1667, 0.8333, 0.3277], ["Si", 0.0, 0.0, 0.3277], ["Si", 0.1667, 0.3333, 0.3277], ["Si", 0.3333, 0.6667, 0.3277], ["Si", 0.3333, 0.1667, 0.3277], ["Si", 0.5, 0.5, 0.3277], ["Si", 0.6667, 0.8333, 0.3277], ["Si", 0.5, 1.0, 0.3277], ["Si", 0.6667, 0.3333, 0.3277], ["Si", 0.8333, 0.6667, 0.3277], ["Si", 0.8333, 0.1667, 0.3277], ["C", 0.1667, 0.6667, 0.3158], ["C", 0.3333, 0.0, 0.3158], ["C", 0.1667, 0.1667, 0.3158], ["C", 0.3333, 0.5, 0.3158], ["C", 0.5, 0.8333, 0.3158], ["C", 0.5, 0.3333, 0.3158], ["C", 0.6667, 0.6667, 0.3158], ["C", 0.8333, 0.0, 0.3158], ["C", 0.6667, 0.1667, 0.3158], ["C", 0.8333, 0.5, 0.3158], ["C", 0.0, 0.8333, 0.3158], ["C", 0.0, 0.3333, 0.3158], ["H", 0.1667, 0.6667, 0.2955], ["H", 0.3333, 0.0, 0.2955], ["H", 0.1667, 0.1667, 0.2955], ["H", 0.3333, 0.5, 0.2955], ["H", 0.5, 0.8333, 0.2955], ["H", 0.5, 0.3333, 0.2955], ["H", 0.6667, 0.6667, 0.2955], ["H", 0.8333, 0.0, 0.2955], ["H", 0.6667, 0.1667, 0.2955], ["H", 0.8333, 0.5, 0.2955], ["H", 0.0, 0.8333, 0.2955], ["H", 0.0, 0.3333, 0.2955], ["Si", 0.9999, 0.5028, 0.0073], ["Si", 0.1663, 0.8379, 0.9978], ["Si", 0.0058, 0.005, 0.9988], ["Si", 0.1648, 0.3377, 0.9991], ["Si", 0.3352, 0.6655, 0.9979], ["Si", 0.336, 0.1686, 0.007], ["Si", 0.4998, 0.4998, 0.9975], ["Si", 0.6714, 0.8332, 0.9981], ["Si", 0.5065, 0.9959, 0.9985], ["Si", 0.6702, 0.3296, 0.9984], ["Si", 0.8372, 0.6691, 0.998], ["Si", 0.8321, 0.1641, 0.0076], ["C", 0.1684, 0.6696, 0.0111], ["C", 0.3372, 0.0001, 0.0111], ["C", 0.1698, 0.1719, 0.012], ["C", 0.3334, 0.4995, 0.0112], ["C", 0.5019, 0.8305, 0.0113], ["C", 0.5053, 0.3349, 0.0112], ["C", 0.6681, 0.665, 0.0107], ["C", 0.8375, 0.0007, 0.0122], ["C", 0.6662, 0.1651, 0.0126], ["C", 0.8315, 0.4993, 0.0119], ["C", 0.0017, 0.8362, 0.0114], ["C", 0.9987, 0.3341, 0.0132], ["Si", 0.1677, 0.6682, 0.0477], ["Si", 0.3336, 0.9989, 0.0477], ["Si", 0.1671, 0.1677, 0.0481], ["Si", 0.3346, 0.5008, 0.0468], ["Si", 0.5005, 0.832, 0.0468], ["Si", 0.5016, 0.3349, 0.0478], ["Si", 0.6664, 0.6667, 0.0465], ["Si", 0.8332, 0.9984, 0.0482], ["Si", 0.6656, 0.166, 0.0484], ["Si", 0.8322, 0.5004, 0.048], ["Si", 0.9999, 0.8337, 0.0469], ["Si", 0.0005, 0.3337, 0.0493], ["C", 0.1667, 0.5, 0.0594], ["C", 0.3333, 0.8333, 0.0594], ["C", 0.1667, 1.0, 0.0594], ["C", 0.3333, 0.3333, 0.0594], ["C", 0.5, 0.6667, 0.0594], ["C", 0.5, 0.1667, 0.0594], ["C", 0.6667, 0.5, 0.0594], ["C", 0.8333, 0.8333, 0.0594], ["C", 0.6667, 1.0, 0.0594], ["C", 0.8333, 0.3333, 0.0594], ["C", 0.0, 0.6667, 0.0594], ["C", 0.0, 0.1667, 0.0594], ["Si", 0.1667, 0.5, 0.0952], ["Si", 0.3333, 0.8333, 0.0952], ["Si", 0.1667, 1.0, 0.0952], ["Si", 0.3333, 0.3333, 0.0952], ["Si", 0.5, 0.6667, 0.0952], ["Si", 0.5, 0.1667, 0.0952], ["Si", 0.6667, 0.5, 0.0952], ["Si", 0.8333, 0.8333, 0.0952], ["Si", 0.6667, 1.0, 0.0952], ["Si", 0.8333, 0.3333, 0.0952], ["Si", 0.0, 0.6667, 0.0952], ["Si", 0.0, 0.1667, 0.0952], ["C", 0.1667, 0.6667, 0.1071], ["C", 0.3333, 0.0, 0.1071], ["C", 0.1667, 0.1667, 0.1071], ["C", 0.3333, 0.5, 0.1071], ["C", 0.5, 0.8333, 0.1071], ["C", 0.5, 0.3333, 0.1071], ["C", 0.6667, 0.6667, 0.1071], ["C", 0.8333, 0.0, 0.1071], ["C", 0.6667, 0.1667, 0.1071], ["C", 0.8333, 0.5, 0.1071], ["C", 0.0, 0.8333, 0.1071], ["C", 0.0, 0.3333, 0.1071], ["Si", 0.1667, 0.6667, 0.1428], ["Si", 0.3333, 0.0, 0.1428], ["Si", 0.1667, 0.1667, 0.1428], ["Si", 0.3333, 0.5, 0.1428], ["Si", 0.5, 0.8333, 0.1428], ["Si", 0.5, 0.3333, 0.1428], ["Si", 0.6667, 0.6667, 0.1428], ["Si", 0.8333, 0.0, 0.1428], ["Si", 0.6667, 0.1667, 0.1428], ["Si", 0.8333, 0.5, 0.1428], ["Si", 0.0, 0.8333, 0.1428], ["Si", 0.0, 0.3333, 0.1428], ["C", 1.0, 0.5, 0.1546], ["C", 0.1667, 0.8333, 0.1546], ["C", 0.0, 0.0, 0.1546], ["C", 0.1667, 0.3333, 0.1546], ["C", 0.3333, 0.6667, 0.1546], ["C", 0.3333, 0.1667, 0.1546], ["C", 0.5, 0.5, 0.1546], ["C", 0.6667, 0.8333, 0.1546], ["C", 0.5, 1.0, 0.1546], ["C", 0.6667, 0.3333, 0.1546], ["C", 0.8333, 0.6667, 0.1546], ["C", 0.8333, 0.1667, 0.1546], ["Si", 1.0, 0.5, 0.1904], ["Si", 0.1667, 0.8333, 0.1904], ["Si", 0.0, 0.0, 0.1904], ["Si", 0.1667, 0.3333, 0.1904], ["Si", 0.3333, 0.6667, 0.1904], ["Si", 0.3333, 0.1667, 0.1904], ["Si", 0.5, 0.5, 0.1904], ["Si", 0.6667, 0.8333, 0.1904], ["Si", 0.5, 1.0, 0.1904], ["Si", 0.6667, 0.3333, 0.1904], ["Si", 0.8333, 0.6667, 0.1904], ["Si", 0.8333, 0.1667, 0.1904], ["C", 0.1667, 0.6667, 0.2023], ["C", 0.3333, 0.0, 0.2023], ["C", 0.1667, 0.1667, 0.2023], ["C", 0.3333, 0.5, 0.2023], ["C", 0.5, 0.8333, 0.2023], ["C", 0.5, 0.3333, 0.2023], ["C", 0.6667, 0.6667, 0.2023], ["C", 0.8333, 0.0, 0.2023], ["C", 0.6667, 0.1667, 0.2023], ["C", 0.8333, 0.5, 0.2023], ["C", 0.0, 0.8333, 0.2023], ["C", 0.0, 0.3333, 0.2023], ["H", 0.1667, 0.6667, 0.2226], ["H", 0.3333, 0.0, 0.2226], ["H", 0.1667, 0.1667, 0.2226], ["H", 0.3333, 0.5, 0.2226], ["H", 0.5, 0.8333, 0.2226], ["H", 0.5, 0.3333, 0.2226], ["H", 0.6667, 0.6667, 0.2226], ["H", 0.8333, 0.0, 0.2226], ["H", 0.6667, 0.1667, 0.2226], ["H", 0.8333, 0.5, 0.2226], ["H", 0.0, 0.8333, 0.2226], ["H", 0.0, 0.3333, 0.2226], ["Ba", 0.8139, 0.1713, 0.9374], ["Ba", 0.7812, 0.7908, 0.7828], ["O", 0.0862, 0.8246, 0.6038], ["O", 0.3493, 0.3271, 0.7281], ["O", 0.323, 0.6603, 0.968], ["Ba", 0.6025, 0.3325, 0.6401], ["Lu", 0.9073, 0.165, 0.6565], ["Ba", 0.3599, 0.5096, 0.6338], ["O", 0.6988, 0.8495, 0.9686], ["O", 0.7954, 0.9752, 0.6784], ["O", 0.2571, 0.3217, 0.855], ["O", 0.1755, 0.8615, 0.9093], ["O", 0.8802, 0.4034, 0.9141], ["O", 0.1635, 0.8323, 0.5495], ["O", 0.3949, 0.2377, 0.6111], ["O", 0.6847, 0.321, 0.5491], ["O", 0.9852, 0.8081, 0.6673], ["O", 0.6092, 0.6422, 0.6146], ["Ba", 0.4853, 0.7418, 0.5778], ["Ba", 0.0623, 0.3865, 0.8801], ["O", 0.276, 0.5671, 0.9076], ["Ba", 0.2796, 0.3675, 0.9339], ["Ba", 0.6551, 0.4075, 0.8018], ["O", 0.7016, 0.7219, 0.905], ["O", 0.4091, 0.1223, 0.6667], ["Ba", 0.5324, 0.2655, 0.7041], ["O", 0.1375, 0.5931, 0.8475], ["Ba", 0.1832, 0.0935, 0.8833], ["O", 0.8898, 0.4896, 0.6009], ["O", 0.1953, 0.3087, 0.781], ["O", 0.989, 0.1251, 0.9068], ["O", 0.1049, 0.2699, 0.6802], ["Ba", 0.1818, 0.0442, 0.6394], ["Ba", 0.2811, 0.5129, 0.8214], ["O", 0.4508, 0.2857, 0.9087], ["O", 0.736, 0.2086, 0.6555], ["O", 0.3312, 0.7215, 0.643], ["Ba", 0.4863, 0.9155, 0.8106], ["Ba", 0.3904, 0.0478, 0.9357], ["O", 0.5199, 0.7606, 0.8471], ["O", 0.4353, 0.0422, 0.7277], ["Ba", 0.1168, 0.7017, 0.7737], ["Ba", 0.5049, 0.9513, 0.6674], ["Ba", 0.5085, 0.5287, 0.8711], ["Ba", 0.0167, 0.9912, 0.7001], ["Ba", 0.6022, 0.2307, 0.876], ["Lu", 0.3066, 0.4293, 0.6986], ["Ba", 0.8579, 0.8681, 0.5871], ["Ba", 0.7265, 0.7339, 0.6577], ["Ba", 0.945, 0.8697, 0.9337], ["O", 0.9966, 0.9329, 0.8485], ["Ba", 0.7719, 0.922, 0.8727], ["O", 0.8915, 0.6256, 0.7985], ["Ba", 0.35, 0.0022, 0.5802], ["O", 0.3453, 0.1801, 0.5506], ["O", 0.585, 0.0154, 0.9074], ["O", 0.1773, 0.8493, 0.968], ["O", 0.3382, 0.6664, 0.7796], ["O", 0.6924, 0.8519, 0.5501], ["Ba", 0.1097, 0.6293, 0.9363], ["Lu", 0.0047, 0.6583, 0.5726], ["Ba", 0.1879, 0.2229, 0.5802], ["O", 0.6794, 0.3185, 0.9688], ["O", 0.4906, 0.4812, 0.9675], ["O", 0.3041, 0.6628, 0.549], ["Ba", 0.6894, 0.4807, 0.9322], ["O", 0.8374, 0.6654, 0.5517], ["O", 0.2755, 0.941, 0.7899], ["O", 0.0206, 0.0312, 0.9695], ["O", 0.4817, 0.4876, 0.674], ["O", 0.9782, 0.1126, 0.6228], ["O", 0.1286, 0.3359, 0.5487], ["O", 0.5283, 0.0029, 0.9689], ["Ba", 0.2632, 0.0949, 0.7546], ["O", 0.9827, 0.9688, 0.7498], ["Ba", 0.3343, 0.8096, 0.8745], ["Ba", 0.8647, 0.2744, 0.5723], ["O", 0.8513, 0.6586, 0.9682], ["O", 0.4019, 0.0516, 0.848], ["O", 0.5556, 0.5428, 0.7781], ["Ba", 0.0578, 0.6509, 0.639], ["Ba", 0.6033, 0.4401, 0.5792], ["Ba", 0.9442, 0.668, 0.847], ["O", 0.1244, 0.3357, 0.9703], ["O", 0.7027, 0.9891, 0.7776], ["O", 0.3394, 0.5893, 0.7252], ["O", 0.677, 0.4595, 0.8471], ["Ba", 0.4935, 0.8579, 0.7421], ["O", 0.523, 0.9985, 0.5507], ["Lu", 0.3602, 0.4885, 0.7598], ["O", 0.0059, 0.0167, 0.5511], ["Ba", 0.2185, 0.0935, 0.8222], ["Ba", 0.523, 0.7748, 0.933], ["Ba", 0.941, 0.1719, 0.7601], ["O", 0.9956, 0.5001, 0.548], ["O", 0.486, 0.5203, 0.5503]]}, "structure_after_r2scan": {"lattice_angstrom": [[9.228, 5.328, 0.0], [-9.228, 5.328, 0.0], [0.0, 0.0, 52.895]], "sites_fractional": [["Si", 0.9997, 0.5035, 0.5169], ["Si", 0.168, 0.8357, 0.5182], ["Si", 0.0045, 0.0042, 0.5196], ["Si", 0.1626, 0.3353, 0.5185], ["Si", 0.3269, 0.6659, 0.5187], ["Si", 0.3383, 0.1704, 0.5192], ["Si", 0.496, 0.5043, 0.5195], ["Si", 0.6683, 0.8342, 0.5194], ["Si", 0.5042, 0.9967, 0.5197], ["Si", 0.6703, 0.3341, 0.5185], ["Si", 0.8337, 0.6677, 0.5194], ["Si", 0.8328, 0.1663, 0.5096], ["C", 0.165, 0.6686, 0.5054], ["C", 0.3377, 0.002, 0.5071], ["C", 0.1691, 0.1695, 0.507], ["C", 0.3297, 0.5002, 0.5064], ["C", 0.5002, 0.8307, 0.5068], ["C", 0.5032, 0.3377, 0.5072], ["C", 0.6672, 0.6678, 0.5072], ["C", 0.8354, 1.0, 0.5063], ["C", 0.6651, 0.1653, 0.5056], ["C", 0.8328, 0.5021, 0.506], ["C", 0.9997, 0.8355, 0.5069], ["C", 0.9983, 0.3352, 0.505], ["Si", 0.1664, 0.6676, 0.4705], ["Si", 0.334, 1.0, 0.4713], ["Si", 0.1679, 0.1672, 0.4712], ["Si", 0.3331, 0.5, 0.471], ["Si", 0.4994, 0.8322, 0.4712], ["Si", 0.5006, 0.3349, 0.4713], ["Si", 0.6663, 0.6663, 0.4713], ["Si", 0.8336, 0.9987, 0.47], ["Si", 0.6651, 0.1662, 0.4697], ["Si", 0.833, 0.5013, 0.4707], ["Si", 0.0, 0.8337, 0.4712], ["Si", 0.0006, 0.3345, 0.4694], ["C", 0.1667, 0.5, 0.4587], ["C", 0.3333, 0.8333, 0.4587], ["C", 0.1667, 1.0, 0.4587], ["C", 0.3333, 0.3333, 0.4587], ["C", 0.5, 0.6667, 0.4587], ["C", 0.5, 0.1667, 0.4587], ["C", 0.6667, 0.5, 0.4587], ["C", 0.8333, 0.8333, 0.4587], ["C", 0.6667, 1.0, 0.4587], ["C", 0.8333, 0.3333, 0.4587], ["C", 0.0, 0.6667, 0.4587], ["C", 0.0, 0.1667, 0.4587], ["Si", 0.1667, 0.5, 0.4229], ["Si", 0.3333, 0.8333, 0.4229], ["Si", 0.1667, 1.0, 0.4229], ["Si", 0.3333, 0.3333, 0.4229], ["Si", 0.5, 0.6667, 0.4229], ["Si", 0.5, 0.1667, 0.4229], ["Si", 0.6667, 0.5, 0.4229], ["Si", 0.8333, 0.8333, 0.4229], ["Si", 0.6667, 1.0, 0.4229], ["Si", 0.8333, 0.3333, 0.4229], ["Si", 0.0, 0.6667, 0.4229], ["Si", 0.0, 0.1667, 0.4229], ["C", 0.1667, 0.6667, 0.411], ["C", 0.3333, 0.0, 0.411], ["C", 0.1667, 0.1667, 0.411], ["C", 0.3333, 0.5, 0.411], ["C", 0.5, 0.8333, 0.411], ["C", 0.5, 0.3333, 0.411], ["C", 0.6667, 0.6667, 0.411], ["C", 0.8333, 0.0, 0.411], ["C", 0.6667, 0.1667, 0.411], ["C", 0.8333, 0.5, 0.411], ["C", 0.0, 0.8333, 0.411], ["C", 0.0, 0.3333, 0.411], ["Si", 0.1667, 0.6667, 0.3753], ["Si", 0.3333, 0.0, 0.3753], ["Si", 0.1667, 0.1667, 0.3753], ["Si", 0.3333, 0.5, 0.3753], ["Si", 0.5, 0.8333, 0.3753], ["Si", 0.5, 0.3333, 0.3753], ["Si", 0.6667, 0.6667, 0.3753], ["Si", 0.8333, 0.0, 0.3753], ["Si", 0.6667, 0.1667, 0.3753], ["Si", 0.8333, 0.5, 0.3753], ["Si", 0.0, 0.8333, 0.3753], ["Si", 0.0, 0.3333, 0.3753], ["C", 1.0, 0.5, 0.3635], ["C", 0.1667, 0.8333, 0.3635], ["C", 0.0, 0.0, 0.3635], ["C", 0.1667, 0.3333, 0.3635], ["C", 0.3333, 0.6667, 0.3635], ["C", 0.3333, 0.1667, 0.3635], ["C", 0.5, 0.5, 0.3635], ["C", 0.6667, 0.8333, 0.3635], ["C", 0.5, 1.0, 0.3635], ["C", 0.6667, 0.3333, 0.3635], ["C", 0.8333, 0.6667, 0.3635], ["C", 0.8333, 0.1667, 0.3635], ["Si", 1.0, 0.5, 0.3277], ["Si", 0.1667, 0.8333, 0.3277], ["Si", 0.0, 0.0, 0.3277], ["Si", 0.1667, 0.3333, 0.3277], ["Si", 0.3333, 0.6667, 0.3277], ["Si", 0.3333, 0.1667, 0.3277], ["Si", 0.5, 0.5, 0.3277], ["Si", 0.6667, 0.8333, 0.3277], ["Si", 0.5, 1.0, 0.3277], ["Si", 0.6667, 0.3333, 0.3277], ["Si", 0.8333, 0.6667, 0.3277], ["Si", 0.8333, 0.1667, 0.3277], ["C", 0.1667, 0.6667, 0.3158], ["C", 0.3333, 0.0, 0.3158], ["C", 0.1667, 0.1667, 0.3158], ["C", 0.3333, 0.5, 0.3158], ["C", 0.5, 0.8333, 0.3158], ["C", 0.5, 0.3333, 0.3158], ["C", 0.6667, 0.6667, 0.3158], ["C", 0.8333, 0.0, 0.3158], ["C", 0.6667, 0.1667, 0.3158], ["C", 0.8333, 0.5, 0.3158], ["C", 0.0, 0.8333, 0.3158], ["C", 0.0, 0.3333, 0.3158], ["H", 0.1667, 0.6667, 0.2955], ["H", 0.3333, 0.0, 0.2955], ["H", 0.1667, 0.1667, 0.2955], ["H", 0.3333, 0.5, 0.2955], ["H", 0.5, 0.8333, 0.2955], ["H", 0.5, 0.3333, 0.2955], ["H", 0.6667, 0.6667, 0.2955], ["H", 0.8333, 0.0, 0.2955], ["H", 0.6667, 0.1667, 0.2955], ["H", 0.8333, 0.5, 0.2955], ["H", 0.0, 0.8333, 0.2955], ["H", 0.0, 0.3333, 0.2955], ["Si", 0.9987, 0.5018, 0.0073], ["Si", 0.1606, 0.8323, 0.9976], ["Si", 0.0054, 0.0046, 0.9978], ["Si", 0.1633, 0.3404, 0.9989], ["Si", 0.3341, 0.6675, 0.998], ["Si", 0.3354, 0.1676, 0.0061], ["Si", 0.4961, 0.4965, 0.9967], ["Si", 0.6684, 0.8322, 0.9975], ["Si", 0.5047, 0.9976, 0.9987], ["Si", 0.6763, 0.33, 0.9985], ["Si", 0.8312, 0.6642, 0.998], ["Si", 0.8311, 0.1643, 0.0073], ["C", 0.1674, 0.6689, 0.0115], ["C", 0.3331, 0.9976, 0.0107], ["C", 0.1689, 0.1723, 0.0113], ["C", 0.3328, 0.5004, 0.0109], ["C", 0.5012, 0.8317, 0.0111], ["C", 0.5062, 0.3336, 0.0104], ["C", 0.6643, 0.6635, 0.0102], ["C", 0.8364, 0.9997, 0.0114], ["C", 0.6649, 0.1638, 0.0131], ["C", 0.8317, 0.5001, 0.0126], ["C", 0.9976, 0.8343, 0.0108], ["C", 0.9974, 0.3332, 0.0136], ["Si", 0.167, 0.6677, 0.0477], ["Si", 0.3327, 0.9986, 0.0474], ["Si", 0.1672, 0.1677, 0.0477], ["Si", 0.3346, 0.5008, 0.0466], ["Si", 0.5005, 0.8321, 0.0466], ["Si", 0.5017, 0.3343, 0.0473], ["Si", 0.6654, 0.6663, 0.0462], ["Si", 0.8328, 0.9982, 0.0477], ["Si", 0.6655, 0.1656, 0.0484], ["Si", 0.8325, 0.5005, 0.0481], ["Si", 0.9991, 0.8334, 0.0465], ["Si", 1.0, 0.3335, 0.0493], ["C", 0.1667, 0.5, 0.0594], ["C", 0.3333, 0.8333, 0.0594], ["C", 0.1667, 1.0, 0.0594], ["C", 0.3333, 0.3333, 0.0594], ["C", 0.5, 0.6667, 0.0594], ["C", 0.5, 0.1667, 0.0594], ["C", 0.6667, 0.5, 0.0594], ["C", 0.8333, 0.8333, 0.0594], ["C", 0.6667, 1.0, 0.0594], ["C", 0.8333, 0.3333, 0.0594], ["C", 0.0, 0.6667, 0.0594], ["C", 0.0, 0.1667, 0.0594], ["Si", 0.1667, 0.5, 0.0952], ["Si", 0.3333, 0.8333, 0.0952], ["Si", 0.1667, 1.0, 0.0952], ["Si", 0.3333, 0.3333, 0.0952], ["Si", 0.5, 0.6667, 0.0952], ["Si", 0.5, 0.1667, 0.0952], ["Si", 0.6667, 0.5, 0.0952], ["Si", 0.8333, 0.8333, 0.0952], ["Si", 0.6667, 1.0, 0.0952], ["Si", 0.8333, 0.3333, 0.0952], ["Si", 0.0, 0.6667, 0.0952], ["Si", 0.0, 0.1667, 0.0952], ["C", 0.1667, 0.6667, 0.1071], ["C", 0.3333, 0.0, 0.1071], ["C", 0.1667, 0.1667, 0.1071], ["C", 0.3333, 0.5, 0.1071], ["C", 0.5, 0.8333, 0.1071], ["C", 0.5, 0.3333, 0.1071], ["C", 0.6667, 0.6667, 0.1071], ["C", 0.8333, 0.0, 0.1071], ["C", 0.6667, 0.1667, 0.1071], ["C", 0.8333, 0.5, 0.1071], ["C", 0.0, 0.8333, 0.1071], ["C", 0.0, 0.3333, 0.1071], ["Si", 0.1667, 0.6667, 0.1428], ["Si", 0.3333, 0.0, 0.1428], ["Si", 0.1667, 0.1667, 0.1428], ["Si", 0.3333, 0.5, 0.1428], ["Si", 0.5, 0.8333, 0.1428], ["Si", 0.5, 0.3333, 0.1428], ["Si", 0.6667, 0.6667, 0.1428], ["Si", 0.8333, 0.0, 0.1428], ["Si", 0.6667, 0.1667, 0.1428], ["Si", 0.8333, 0.5, 0.1428], ["Si", 0.0, 0.8333, 0.1428], ["Si", 0.0, 0.3333, 0.1428], ["C", 1.0, 0.5, 0.1546], ["C", 0.1667, 0.8333, 0.1546], ["C", 0.0, 0.0, 0.1546], ["C", 0.1667, 0.3333, 0.1546], ["C", 0.3333, 0.6667, 0.1546], ["C", 0.3333, 0.1667, 0.1546], ["C", 0.5, 0.5, 0.1546], ["C", 0.6667, 0.8333, 0.1546], ["C", 0.5, 1.0, 0.1546], ["C", 0.6667, 0.3333, 0.1546], ["C", 0.8333, 0.6667, 0.1546], ["C", 0.8333, 0.1667, 0.1546], ["Si", 1.0, 0.5, 0.1904], ["Si", 0.1667, 0.8333, 0.1904], ["Si", 0.0, 0.0, 0.1904], ["Si", 0.1667, 0.3333, 0.1904], ["Si", 0.3333, 0.6667, 0.1904], ["Si", 0.3333, 0.1667, 0.1904], ["Si", 0.5, 0.5, 0.1904], ["Si", 0.6667, 0.8333, 0.1904], ["Si", 0.5, 1.0, 0.1904], ["Si", 0.6667, 0.3333, 0.1904], ["Si", 0.8333, 0.6667, 0.1904], ["Si", 0.8333, 0.1667, 0.1904], ["C", 0.1667, 0.6667, 0.2023], ["C", 0.3333, 0.0, 0.2023], ["C", 0.1667, 0.1667, 0.2023], ["C", 0.3333, 0.5, 0.2023], ["C", 0.5, 0.8333, 0.2023], ["C", 0.5, 0.3333, 0.2023], ["C", 0.6667, 0.6667, 0.2023], ["C", 0.8333, 0.0, 0.2023], ["C", 0.6667, 0.1667, 0.2023], ["C", 0.8333, 0.5, 0.2023], ["C", 0.0, 0.8333, 0.2023], ["C", 0.0, 0.3333, 0.2023], ["H", 0.1667, 0.6667, 0.2226], ["H", 0.3333, 0.0, 0.2226], ["H", 0.1667, 0.1667, 0.2226], ["H", 0.3333, 0.5, 0.2226], ["H", 0.5, 0.8333, 0.2226], ["H", 0.5, 0.3333, 0.2226], ["H", 0.6667, 0.6667, 0.2226], ["H", 0.8333, 0.0, 0.2226], ["H", 0.6667, 0.1667, 0.2226], ["H", 0.8333, 0.5, 0.2226], ["H", 0.0, 0.8333, 0.2226], ["H", 0.0, 0.3333, 0.2226], ["Ba", 0.7728, 0.1143, 0.9382], ["Ba", 0.7339, 0.7247, 0.7789], ["O", 0.0924, 0.8258, 0.6029], ["O", 0.2815, 0.2599, 0.7236], ["O", 0.3198, 0.6693, 0.968], ["Ba", 0.5978, 0.3134, 0.6401], ["Lu", 0.8979, 0.1414, 0.65], ["Ba", 0.3568, 0.4823, 0.6318], ["O", 0.6899, 0.8461, 0.9675], ["O", 0.787, 0.9558, 0.6727], ["O", 0.221, 0.2498, 0.8542], ["O", 0.1363, 0.7863, 0.9091], ["O", 0.8304, 0.3352, 0.9096], ["O", 0.1655, 0.8343, 0.5488], ["O", 0.3938, 0.2381, 0.6111], ["O", 0.6849, 0.3197, 0.5486], ["O", 0.9843, 0.7991, 0.6663], ["O", 0.6119, 0.628, 0.6153], ["Ba", 0.4831, 0.7337, 0.5783], ["Ba", 0.0238, 0.3255, 0.8809], ["O", 0.2345, 0.4936, 0.9091], ["Ba", 0.2286, 0.2835, 0.9353], ["Ba", 0.6063, 0.3463, 0.8022], ["O", 0.6826, 0.6644, 0.9043], ["O", 0.4097, 0.0988, 0.6651], ["Ba", 0.4931, 0.2294, 0.7051], ["O", 0.0983, 0.5403, 0.8411], ["Ba", 0.1464, 0.0301, 0.8835], ["O", 0.8953, 0.4892, 0.5999], ["O", 0.1648, 0.2486, 0.78], ["O", 0.9698, 0.0857, 0.9072], ["O", 0.0931, 0.2571, 0.6732], ["Ba", 0.1781, 0.0335, 0.6384], ["Ba", 0.2501, 0.4452, 0.8215], ["O", 0.4203, 0.2261, 0.9091], ["O", 0.7185, 0.1654, 0.6436], ["O", 0.3323, 0.7047, 0.6359], ["Ba", 0.4526, 0.8517, 0.8127], ["Ba", 0.3593, 0.9775, 0.9342], ["O", 0.4797, 0.6876, 0.8481], ["O", 0.4012, 0.0103, 0.729], ["Ba", 0.0786, 0.63, 0.7829], ["Ba", 0.5046, 0.926, 0.6622], ["Ba", 0.4657, 0.4567, 0.8731], ["Ba", 0.0036, 0.98, 0.6986], ["Ba", 0.573, 0.1694, 0.8771], ["Lu", 0.2796, 0.3971, 0.696], ["Ba", 0.856, 0.8614, 0.5862], ["Ba", 0.7187, 0.7034, 0.6587], ["Ba", 0.9284, 0.8354, 0.9354], ["O", 0.9635, 0.8736, 0.8492], ["Ba", 0.7302, 0.8597, 0.8735], ["O", 0.8348, 0.5705, 0.8], ["Ba", 0.3562, 0.001, 0.5794], ["O", 0.3473, 0.176, 0.5498], ["O", 0.556, 0.9408, 0.9063], ["O", 0.1575, 0.8291, 0.9676], ["O", 0.3066, 0.5997, 0.7801], ["O", 0.6877, 0.8464, 0.5498], ["Ba", 0.0798, 0.5697, 0.9398], ["Lu", 0.0099, 0.6588, 0.5714], ["Ba", 0.1866, 0.2138, 0.5784], ["O", 0.7105, 0.3223, 0.9695], ["O", 0.4784, 0.4712, 0.9666], ["O", 0.3074, 0.6658, 0.5488], ["Ba", 0.666, 0.4364, 0.9316], ["O", 0.8398, 0.6633, 0.5509], ["O", 0.2505, 0.8816, 0.7881], ["O", 0.024, 0.0315, 0.9681], ["O", 0.4646, 0.453, 0.6738], ["O", 0.9774, 0.0975, 0.617], ["O", 0.1291, 0.3341, 0.5482], ["O", 0.5261, 0.0114, 0.969], ["Ba", 0.2215, 0.0438, 0.7557], ["O", 0.9402, 0.9215, 0.7476], ["Ba", 0.2916, 0.7387, 0.8745], ["Ba", 0.8625, 0.2722, 0.5723], ["O", 0.8314, 0.6407, 0.9681], ["O", 0.3685, 0.9812, 0.8482], ["O", 0.5205, 0.4715, 0.7719], ["Ba", 0.0635, 0.6449, 0.6368], ["Ba", 0.6083, 0.4392, 0.5792], ["Ba", 0.8925, 0.6037, 0.8495], ["O", 0.1214, 0.3474, 0.9702], ["O", 0.6618, 0.9311, 0.7786], ["O", 0.3141, 0.5496, 0.7242], ["O", 0.6286, 0.3897, 0.8476], ["Ba", 0.4368, 0.8127, 0.7451], ["O", 0.5278, 0.9996, 0.55], ["Lu", 0.321, 0.4318, 0.7579], ["O", 0.0027, 0.0118, 0.5502], ["Ba", 0.1856, 0.0268, 0.8229], ["Ba", 0.4993, 0.7006, 0.9338], ["Ba", 0.9032, 0.1151, 0.7622], ["O", 0.9963, 0.4972, 0.5475], ["O", 0.4868, 0.5155, 0.5501]]}, "definitions": "The barrier for holes is the channel's valence edge less the insulator's, and that for electrons is the insulator's conduction edge less the channel's. By our own rule, the glass's valence edge passes over one filled level for every 20 anions, which in oxides usually puts it 0.2 to 0.7 eV under the highest, and with nitrogen can put it further. Its conduction edge passes over up to as many empty levels that are spread over fewer than ten atoms.", "run_times": ["r²SCAN and HSE06 on the channel's crystal (8 atoms): 8 s on 16 vCPUs (Intel Xeon).", "melt, quench and vibrations of the glass with PET-MAD, 6 runs (90 atoms): 1,309 to 1,604 s each on 4 vCPUs (AMD EPYC).", "r²SCAN relaxation of the glass in the DFT code, 6 runs (90 atoms): 301 to 1,963 s each on 16 vCPUs (AMD EPYC, Intel Xeon).", "levels of the glass in the DFT code, once with HSE06 and twice with dielectric-dependent PBE0, 6 runs (90 atoms): 269 to 871 s each on 16 vCPUs (AMD EPYC, Intel Xeon).", "melt and quench of the insulator on the channel with PET-MAD, 10 runs (264 atoms): 1,181 to 5,324 s each on 16 vCPUs (AMD EPYC).", "r²SCAN relaxation of the stack in the DFT code, 10 runs (360 atoms): 387 to 1,243 s each on 16 vCPUs (AMD EPYC, Intel Xeon)."]}